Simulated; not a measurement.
{"formula": "ZrAl3", "space_group": "Pm-3m", "property": "electric field gradients and quadrupole couplings", "method": {"name": "r²SCAN", "program": "dft", "known_error": "In our tests on 74 crystals, 83 quadrupole couplings of various elements lay typically 10% from the measured ones, and within 25% four times in five, though small ones can be far off."}, "notes": ["The gradients are for atoms at rest. Vzz is the tensor's principal value of largest size. A coupling is the size of eQVzz/h, for the isotope's tabulated quadrupole moment Q (Stone, IAEA, INDC(NDS)-0833, 2021).", "The remaining notes are on the crystal's structure and ground state.", "A real form can lie above another if it is made at high pressure or temperature. DFT can also misrank two forms, as r²SCAN puts rutile above anatase, and hcp Co above bcc."], "values": {"sites": {"Zr": {"Vzz_1e21_V_per_m2": 0.0}, "Al": {"Vzz_1e21_V_per_m2": 2.11, "asymmetry": 0.0, "Vzz_axis": "along ⟨100⟩", "isotope": "27Al", "quadrupole_coupling_size_MHz": 7.49, "highest_NQR_line_MHz": 2.25}}}, "structure": {"cell": {"a": 4.086}, "sites": [["Zr", "1a", 0, 0, 0], ["Al", "3c", 0, 0.5, 0.5]], "relaxed_in": "r²SCAN", "starting_structure": "a calculated one from the Materials Project"}, "ground_state": {"method": "r²SCAN", "program": "dft", "energy_above_hull_meV_per_atom": 24, "magnetic_order": "none"}, "notes_on_the_results": {"notes": ["Among the atoms of Al, Vzz lies along 3 different directions.", "By Löwdin's projections, Al's p orbital along the axis of Vzz holds 0.64 electrons, and the two across it 0.76 each on average. These counts move charge from anions to cations, so they compare only between sites with like neighbours, and to about 0.03 electron. In our tests an imbalance of under 0.2 electron followed the gradient poorly.", "The remaining notes are on the crystal's structure and ground state.", "The crystal lies 24 meV per atom above another structure of this formula, a measured one (COD 2100751) in space group I4/mmm."]}, "run_times": {"this_property": ["r²SCAN single point with electric field gradients, 2 runs (4 atoms): 6 s (5,488 k-points) and 9 s (16,384 k-points) on 4 vCPUs (AMD EPYC).", "r²SCAN single point (4 atoms, 3,456 k-points): 5 s on 4 vCPUs (AMD EPYC).", "Together these used 80 vCPU-seconds."]}}